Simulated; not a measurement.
{"formula": "Zn2MoO4(SeO3)", "space_group": "P2_1", "property": "an insulator's gap by self-consistent GW, the same whatever the starting functional", "method": {"name": "QSGW, starting from the crystal as relaxed in r²SCAN", "program": "VASP 6.6.1; our DFT code", "as_run": ["QSGW, by VASP on top of our DFT code's G₀W₀, on the structure that r²SCAN relaxed in our DFT code, without spin–orbit coupling or phonons. Starting from HSE06, the levels and orbitals are iterated in both G and the screening."], "by_quantity": ["band gap, least direct gap: QSGW"], "in_general": "Quasiparticle self-consistent GW iterates the levels and orbitals until they reproduce themselves, so it doesn't depend on the starting functional. Its screening lacks the attraction between electrons and holes and is too weak, so its gaps were 0.55 eV wider than measured ones on average over 154 crystals (Großmann and colleagues, 2025). Spin–orbit coupling and phonons, which both narrow gaps, are left out. Our DFT code calculates the first step and VASP the further cycles. Our own scripts extrapolate the first step in plane waves and k-points, add the cycles' change, corrected for their coarse mesh, and interpolate onto denser bands."}, "notes": ["QSGW, by VASP on top of our DFT code's G₀W₀, on the structure that r²SCAN relaxed in our DFT code, without spin–orbit coupling or phonons. Starting from HSE06, the levels and orbitals are iterated in both G and the screening."], "caution": "Some of these results are doubtful; see the notes after them.", "values": {"band_gap_by_QSGW_in_eV": 7.41, "least_direct_gap_by_QSGW_in_eV": 7.41}, "structure": {"cell": {"a": 5.146, "b": 8.321, "c": 7.228, "beta": 98.66}, "sites": [["Zn", "2a", 0.0345, 0, 0.2726], ["Zn", "2a", 0.4394, 0.1767, 0.9853], ["Mo", "2a", 0.4272, 0.665, 0.4836], ["Se", "2a", 0.0391, 0.8783, 0.8854], ["O", "2a", 0.1664, 0.3426, 0.9512], ["O", "2a", 0.2043, 0.6993, 0.8799], ["O", "2a", 0.2206, 0.514, 0.5517], ["O", "2a", 0.2522, 0.846, 0.4498], ["O", "2a", 0.2594, 0.9773, 0.0489], ["O", "2a", 0.2946, 0.1869, 0.338], ["O", "2a", 0.478, 0.109, 0.7327]], "relaxed_in": "r²SCAN", "starting_structure": "a measured one from the Crystallography Open Database"}, "notes_on_the_results": {"notes": ["Band gap by QSGW: 7.41 eV, direct, at Γ. Other k-points, in another valley or along a flat band, lie so near an edge in energy that whether the gap is direct is too close to tell. Taken at face value, the valence band is 0.04 eV lower at the zone-boundary point k = (0, 0, 0.5) than at Γ. Here k is in the reciprocal axes of the conventional cell.", "Between the two edge states HSE06 gives a gap of 5.35 eV, one step of GW from it gives 6.62 and QSGW gives 7.41."], "on_the_method": {"caveats": ["The numerical error is about ±0.13 eV, its largest part from the cycles' basis."], "uncertainty_of_the_calculation": {"band gap": "0.13 eV"}}}, "run_times": {"this_calculation": ["Our DFT code, G₀W₀@HSE06 quasiparticle energies with their ground state, 2 runs (22 atoms, 791 bands, 100 eV screening cutoff): 77 s (12 k-points) and 80 s (20 k-points) on 16 vCPUs (AMD EPYC).", "Our DFT code, G₀W₀@r²SCAN quasiparticle energies with their ground state, 3 runs (22 atoms, 2 k-points): from 15 s (791 bands, 100 eV screening cutoff) to 62 s (1,585 bands, 165 eV screening cutoff) on 4 vCPUs (AMD EPYC), summing to 1.8 min.", "Our DFT code, G₀W₀@r²SCAN quasiparticle energies with their ground state (22 atoms, 2 k-points, 3,025 bands, 260 eV screening cutoff): 44 s on 16 vCPUs (AMD EPYC).", "Our DFT code, r²SCAN single point with band energies, 2 runs (22 atoms, 36 k-points): 14 s (bands at 2 k-points) and 24 s (bands at 11 k-points) on 4 vCPUs (AMD EPYC)."]}}